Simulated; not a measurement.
{"formula": "Rb2HgZn2Br6", "space_group": "P-1", "property": "orbital make-up of the electronic states", "method": {"name": "r²SCAN+rVV10, with Löwdin's projections of the states", "program": "our DFT code", "known_error": "In our tests on 61 crystals, our DFT code and VASP agreed within 0.05 eV on a centre and 1 point on a share nine times in ten, but another choice of orbitals often changes a share by 10 to 60% of itself, and typically moves a centre by 0.1 eV, or by 0.3 for an early metal's d and 0.7 for a metal's p."}, "notes": ["Our DFT code projects the states on free atoms' orbitals, made orthogonal by Löwdin's method, and our own script averages over energy, so counts and shares are approximate.", "A shell's centre is the mean energy of the middle 80% of its filled states, over all its element's atoms, and its marks are the means around their 10% and 90% points. Its count includes its share of the bonds, so a formally empty shell has one too.", "In our tests against measurement (in arXiv:1505.05245 and arXiv:2007.11150), r²SCAN put the d states of Zn and Cd 1.6 to 3.2 eV too high.", "Energies are from the valence-band top, and states are counted down to −17 eV. A shell may have gaps between its marks, so its centre is a mean and needn't be a level. Weight in a distant band can pull a mark far out, and the centre too.", "The shares of the highest filled and the lowest empty state are means over any states that are degenerate with them. Those within 0.3 eV can differ, since a flatter band nearby can outweigh that state.", "These states are calculated without spin–orbit coupling, which would split Br 4p, Hg 5d and Rb 4p.", "The remaining notes are on the crystal's structure and ground state.", "The gap of a halide in r²SCAN+rVV10 is typically 25 to 35% too narrow, by our tests."], "caution": "Some of these results are doubtful; see the notes after them.", "values": {"filled_shells": {"Rb 4p": {"electrons_per_atom": 6.0, "centre_eV": -9.85, "lower_mark_eV": -9.9, "upper_mark_eV": -9.8}, "Hg 5d": {"electrons_per_atom": 10.0, "centre_eV": -4.29, "lower_mark_eV": -4.4, "upper_mark_eV": -4.2}, "Zn 3d": {"electrons_per_atom": 10.0, "centre_eV": -6.11, "lower_mark_eV": -6.2, "upper_mark_eV": -5.5}, "Br 4p": {"electrons_per_atom": 5.7, "centre_eV": -1.94, "lower_mark_eV": -4.0, "upper_mark_eV": -1.0}}, "shares_within_0.3_eV_of_the_valence_band_top_percent": {"Br 4p": 41, "the rest": 58}, "shares_within_0.3_eV_of_the_conduction_band_bottom_percent": {"Br 4p": 17, "the rest": 83}, "shares_of_the_highest_filled_state_percent": {"Br 4p": 49, "Zn 3d": 1, "the rest": 50}, "shares_of_the_lowest_empty_state_percent": {"Br 4p": 16, "the rest": 84}}, "structure": {"cell": {"a": 6.106, "b": 7.141, "c": 9.383, "alpha": 67.07, "beta": 91.47, "gamma": 86.64}, "sites": [["Rb", "2i", 0.2153, 0.236, 0.2518], ["Hg", "1a", 0, 0, 0], ["Zn", "2i", 0.3556, 0.3537, 0.6489], ["Br", "2i", 0.2931, 0.4609, 0.8528], ["Br", "2i", 0.24, 0.6285, 0.3936], ["Br", "2i", 0.2766, 0.0329, 0.6524]], "relaxed_in": "r²SCAN+rVV10", "starting_structure": "a calculated one from the Alexandria database"}, "ground_state": {"method": "r²SCAN+rVV10", "program": "our DFT code", "energy_above_hull_meV_per_atom": 55, "magnetic_order": "none"}, "notes_on_the_results": {"notes": ["The highest energy at which Rb 4p holds most of the states is −9.77 eV, and the next band begins 3.50 eV above that.", "The rest of the states lies in shells that aren't named, such as most elements' outer s, or in no orbital, as between the atoms. At the valence-band top and conduction-band bottom it is so large that the named shells are a poor description. Most metals' empty p shells aren't projected on, so their neighbours' counts and shares take in part of that weight.", "The remaining notes are on the crystal's structure and ground state.", "The crystal's relaxation moved far from the starting structure."]}, "run_times": {"this_property": ["Our DFT code, r²SCAN+rVV10 single point with density of states (11 atoms, 48 k-points, 567-point k-mesh for the density of states): 41 s on 16 vCPUs (Intel Xeon)."]}}